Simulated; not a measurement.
{"formula": "U2O2Te", "space_group": "I4/mmm", "property": "a calculation that gave no result", "of": {"calculation": "small strains"}, "method": {"name": "small strains, for the crystal as relaxed in r²SCAN", "program": "The DFT code for the ground state"}, "notes": ["The remaining notes are on the crystal's structure and ground state.", "A partly filled 5f shell has several states in r²SCAN, and a calculation can end in one that is up to 0.1 eV per atom above the lowest, with another gap and another ranking of the magnetic orders. In our tests, r²SCAN's volumes for metals with moments on uranium ran from 4% too small to 7% too large.", "DFT can miss strong correlation in the 5f bands of uranium, so the real states at the Fermi level may be quite different.", "Without a U, r²SCAN can turn an insulating oxide or halide with moments into a metal.", "r²SCAN can give a metal moments that are too large, or that the real one lacks, and can choose the wrong order."], "caution": "The crystal's structure or ground state is in some doubt; see the notes after the results.", "structure": {"cell": {"a": 3.995, "c": 12.836}, "sites": [["U", "4e", 0, 0, 0.3471], ["O", "4d", 0, 0.5, 0.25], ["Te", "2a", 0, 0, 0]], "relaxed_in": "r²SCAN", "starting_structure": "a calculated one from the Materials Project"}, "ground_state": {"method": "r²SCAN", "program": "dft", "energy_above_hull_meV_per_atom": 0, "magnetic_order": "ferromagnetic", "kind_of_order_is_decided_in_this_method": false}, "notes_on_the_results": {"notes": ["A strained cell's electrons did not reach self-consistency.", "The remaining notes are on the crystal's structure and ground state.", "One compound that might be among its lowest competing phases, U₁₇O₃₁ (from the Materials Project, space group Cm, with 48 atoms in its primitive cell), went uncalculated, so the energy above the hull may be too low.", "The ground state's moments on uranium are the spins alone, without the orbital moments that spin–orbit coupling brings. The real moments on uranium, and their order, may be quite different, and in many such metals they vanish.", "The magnetic order is undecided, since the lowest states are too close to rank with confidence.", "Spin–orbit coupling takes the ground state's density of states at the Fermi level from 0.23 to 0.28 per eV per atom."]}, "run_times": {"this_calculation": ["r²SCAN relaxation in a fixed cell for the elastic constants, with its SCF unconverged, 17 runs (20 atoms, 210 k-points, spin-polarised): 11 to 29 min each on 16 vCPUs (AMD EPYC), summing to 4.6 h.", "r²SCAN relaxation in a fixed cell for the elastic constants, 7 runs (20 atoms, 210 k-points, spin-polarised): from 38 min (5 steps) to 64 min (7 steps) on 16 vCPUs (AMD EPYC), summing to 6.0 h.", "r²SCAN relaxation in a fixed cell for the elastic constants, stopped by an error (20 atoms, 210 k-points, spin-polarised): 11 min on 16 vCPUs (AMD EPYC).", "Together these used 173 vCPU-hours."]}}